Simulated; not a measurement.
{"formula": "KAg2HfCl8", "space_group": "P-1", "property": "electric field gradients and quadrupole couplings", "method": {"name": "r²SCAN+rVV10", "program": "dft", "known_error": "In our tests on 74 crystals, 83 quadrupole couplings of various elements lay typically 10% from the measured ones, and within 25% four times in five, though small ones can be far off."}, "notes": ["The gradients are for atoms at rest. Vzz is the tensor's principal value of largest size. A coupling is the size of eQVzz/h, for the isotope's tabulated quadrupole moment Q (Stone, IAEA, INDC(NDS)-0833, 2021). A site's number counts its element's sites in the structure's order.", "Spin–orbit coupling is left out, which can move the gradients at and beside Hf. In our tests it moved some heavy elements' by next to nothing, and Bi's in Bi₂Se₃ by over half."], "caution": "Some of these results are doubtful; see the notes after them.", "values": {"sites": {"K": {"Vzz_1e21_V_per_m2": -2.12, "asymmetry": 0.54, "isotope": "39K", "quadrupole_coupling_size_MHz": 3.1, "highest_NQR_line_MHz": 1.62}, "Ag": {"Vzz_1e21_V_per_m2": -6.69, "asymmetry": 0.7}, "Hf": {"Vzz_1e21_V_per_m2": -9.47, "asymmetry": 0.36, "isotope": "177Hf", "quadrupole_coupling_size_MHz": 772, "highest_NQR_line_MHz": 163}, "Cl1": {"Vzz_1e21_V_per_m2": -9.63, "asymmetry": 0.7, "Vzz_axis": "at 86° to its shortest bond (to Hf)", "isotope": "35Cl", "quadrupole_coupling_size_MHz": 19.0, "highest_NQR_line_MHz": 10.3}, "Cl2": {"Vzz_1e21_V_per_m2": 7.19, "asymmetry": 0.25, "Vzz_axis": "towards a neighbouring Hf", "isotope": "35Cl", "quadrupole_coupling_size_MHz": 14.2, "highest_NQR_line_MHz": 7.18}, "Cl3": {"Vzz_1e21_V_per_m2": 17.8, "asymmetry": 0.6, "Vzz_axis": "along a", "isotope": "35Cl", "quadrupole_coupling_size_MHz": 35.1, "highest_NQR_line_MHz": 18.6}, "Cl4": {"Vzz_1e21_V_per_m2": 5.76, "asymmetry": 0.51, "Vzz_axis": "towards a neighbouring Hf", "isotope": "35Cl", "quadrupole_coupling_size_MHz": 11.4, "highest_NQR_line_MHz": 5.93}}}, "structure": {"cell": {"a": 6.182, "b": 6.362, "c": 8.395, "alpha": 94.4, "beta": 111.04, "gamma": 88.26}, "sites": [["K", "1a", 0, 0, 0], ["Ag", "2i", 0.4348, 0.4571, 0.7731], ["Hf", "1b", 0, 0, 0.5], ["Cl", "2i", 0.1976, 0.3229, 0.4777], ["Cl", "2i", 0.2127, 0.8082, 0.3429], ["Cl", "2i", 0.2162, 0.4736, 0.9788], ["Cl", "2i", 0.3174, 0.927, 0.7689]], "relaxed_in": "r²SCAN+rVV10", "starting_structure": "a calculated one from the Alexandria database"}, "ground_state": {"method": "r²SCAN+rVV10", "program": "dft", "energy_above_hull_meV_per_atom": 74, "magnetic_order": "none"}, "notes_on_the_results": {"notes": ["By Löwdin's projections, Cl1's p orbital along the axis of Vzz holds 1.90 electrons, and the two across it 1.77 each on average; Cl2's p orbital along the axis of Vzz holds 1.75 electrons, and the two across it 1.87 each on average; Cl3's p orbital along the axis of Vzz holds 1.61 electrons, and the two across it 1.91 each on average. These counts move charge from anions to cations, so they compare only between sites with like neighbours, and to about 0.03 electron. In our tests such counts followed large changes of a gradient, but not always those of about 10%.", "At K, Ag and Hf, a coarser mesh of k-points may change the gradient by up to a quarter, or by 0.04 × 10²¹ V/m² where it is small.", "The remaining notes are on the crystal's structure and ground state.", "The crystal's relaxation moved far from the starting structure.", "The ground state's Fermi level lies about 0.4 eV below a gap of about 2.9 eV, with 1 hole between them for every 12 atoms.", "By the formula's charges, there are holes on its Ag or its anions, which r²SCAN+rVV10 may spread too far. So the real crystal may have moments or a gap, as most other salts with such holes do in our calculations."]}, "run_times": {"this_property": ["r²SCAN+rVV10 single point with electric field gradients, 2 runs (12 atoms): 38 s (320 k-points) and 77 s (630 k-points) on 16 vCPUs (Intel Xeon).", "r²SCAN+rVV10 single point (12 atoms, 320 k-points): 20 s on 16 vCPUs (AMD EPYC).", "Together these used 36 vCPU-minutes."]}}